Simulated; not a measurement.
{"formula": "Fe3OF5", "space_group": "Pm", "property": "orbital make-up of the electronic states", "method": {"name": "r²SCAN+U (U = 2.5 eV on Fe), with Löwdin's projections of the states", "program": "our DFT code", "known_error": "In our tests on eleven compounds of Cr to Ni, VASP's U, which acts on other orbitals than our DFT code's, gave the d states 1 to 9 points more of the valence edge, in one made the lowest empty state another band's, and moved the d states' centre up by up to 0.4 eV and the anion's p down by up to 0.6 in the five where those were compared, while another choice of orbitals often changes a share by 10 to 60% of itself."}, "notes": ["Our DFT code projects the states on free atoms' orbitals, made orthogonal by Löwdin's method, and our own script averages over energy, so counts and shares are approximate.", "A shell's centre is the mean energy of the middle 80% of its filled states, over all its element's atoms, and its marks are the means around their 10% and 90% points. Its count includes its share of the bonds, so a formally empty shell has one too.", "What a shell has below the lowest energy that is counted, as in the 2s bands of N, O and F, is left out, so its count can be short.", "Energies are from the valence-band top, and states are counted down to −12 eV. A shell may have gaps between its marks, so its centre is a mean and needn't be a level. Weight in a distant band can pull a mark far out, and the centre too.", "The U lowers the filled states of the shell that it acts on and raises the empty ones, so these figures depend on its size.", "The shares of the highest filled and the lowest empty state are means over any states that are degenerate with them. Those within 0.3 eV can differ, since a flatter band nearby can outweigh that state.", "The rest of the states lies in shells that aren't named, such as most elements' outer s, or in no orbital, as between the atoms. Most metals' empty p shells aren't projected on, so their neighbours' counts and shares take in part of that weight.", "The remaining notes are on the crystal's structure and ground state.", "In our tests on five chlorides and bromides, the gap in r²SCAN with a U was up to 1.5 eV too narrow. We have tested no fluoride, whose gap may be several eV too narrow.", "r²SCAN+U can choose the wrong magnetic order, or give one to a crystal that really has none."], "caution": "The crystal's structure or ground state is in some doubt; see the notes after the results.", "values": {"filled_shells": {"Fe 3d": {"electrons_per_atom": 6.0, "centre_eV": -4.78, "lower_mark_eV": -8.6, "upper_mark_eV": -1.2}, "O 2p": {"electrons_per_atom": 5.2, "centre_eV": -3.97, "lower_mark_eV": -7.1, "upper_mark_eV": -2.3}, "F 2p": {"electrons_per_atom": 5.7, "centre_eV": -5.96, "lower_mark_eV": -7.7, "upper_mark_eV": -3.9}}, "shares_within_0.3_eV_of_the_valence_band_top_percent": {"Fe 3d": 96, "F 2p": 4}, "shares_within_0.3_eV_of_the_conduction_band_bottom_percent": {"Fe 3d": 95, "F 2p": 3, "O 2p": 1, "the rest": 1}, "shares_of_the_highest_filled_state_percent": {"Fe 3d": 98, "F 2p": 2}, "shares_of_the_lowest_empty_state_percent": {"Fe 3d": 96, "F 2p": 4}}, "structure": {"cell": {"a": 6.7, "b": 3.146, "c": 10.58, "beta": 108.28}, "sites": [["Fe", "1a", 0, 0, 0], ["Fe", "1a", 0.297, 0, 0.6512], ["Fe", "1a", 0.6326, 0, 0.325], ["Fe", "1b", 0.144, 0.5, 0.3502], ["Fe", "1b", 0.4535, 0.5, 0.9896], ["Fe", "1b", 0.8027, 0.5, 0.6648], ["O", "1a", 0.1974, 0, 0.4568], ["O", "1b", 0.1641, 0.5, -0.0009], ["F", "1a", 0.0648, 0, 0.2003], ["F", "1a", 0.4105, 0, 0.8528], ["F", "1a", 0.546, 0, 0.1289], ["F", "1a", 0.7337, 0, 0.5229], ["F", "1a", 0.8626, 0, 0.805], ["F", "1b", 0.0974, 0.5, 0.6682], ["F", "1b", 0.4204, 0.5, 0.3196], ["F", "1b", 0.5074, 0.5, 0.6588], ["F", "1b", 0.7792, 0.5, 0.0008], ["F", "1b", 0.8396, 0.5, 0.3235]], "relaxed_in": "r²SCAN+U (U = 2.5 eV on Fe)", "starting_structure": "a calculated one from the Alexandria database"}, "ground_state": {"method": "r²SCAN+U", "program": "our DFT code", "energy_above_hull_meV_per_atom": 27, "magnetic_order": "ferrimagnetic"}, "notes_on_the_results": {"notes": ["The remaining notes are on the crystal's structure and ground state.", "Another structure of this formula, one from the Materials Project in space group C2/m, lies 13 meV per atom below the crystal.", "Its opposed Fe moments are equal, as in an antiferromagnet, and it counts as ferrimagnetic only because no symmetry relates their sites.", "In rougher runs, whose k-points may differ, another magnetic order lies only 3.2 meV per Fe above the one that is given, and has a gap in r²SCAN+U that is about 0.4 eV wider.", "The electrons with a U may settle in several states, and this is the lowest that a search found in this cell."]}, "run_times": {"this_property": ["Our DFT code, r²SCAN+U single point with density of states (18 atoms, 135 k-points, 972-point k-mesh for the density of states, spin-polarised): 2.5 min on 16 vCPUs (AMD EPYC)."]}}